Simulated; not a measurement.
{"property": "migration barrier of a dopant or an impurity", "host": "HfO2", "host_structure": "polar orthorhombic", "guest": "V", "defect": "interstitial V", "charge": 2, "unpaired_electrons": 3, "choice_of_charge": "A rough first look in r²SCAN tried the charges +5, +4, +3 and +2. This one was taken as the lowest of those over part of the gap. It needn't be the stable one at a given Fermi level.", "definition": "The highest point of the lowest path that was found on which the guest can travel without end in at least one direction, counted from the defect's lowest form (a form is a relaxed local minimum), at a fixed charge and spin. As for diffusion in equilibrium, the path needn't pass through that form, though a guest that starts there has to get out of it first. The guest may take a host atom's site while that atom stays beside it (within 3.3 Å for the lowest form, unless the path has a lower one, and about 4.7 Å on the way, or 0.3 Å more in the larger cell). It leaves out the energy to form the defect, and any trapping at others.", "method": "Plane-wave PAW DFT in our DFT code, on the host's r²SCAN lattice, with the supercell fixed and all atoms free. Forms were relaxed from many starts and joined by climbing-image elastic bands, in r²SCAN at 420 eV, in 96 sites with one mean-value k-point. The search then went on from its low forms and hops in 288 sites with the Γ point. In all it took 248 relaxations and 206 bands in r²SCAN. r²SCAN's barrier is from single points on the deciding structures, at 520 eV with one mean-value k-point. HSE06's adds to each of those the change from r²SCAN to HSE06 in the 96-site cell, where both relaxed the forms and the bands. HSE06 had no search of its own. The number of unpaired electrons was held, and a path on which it changes could be lower. A charged cell has a uniform background, and no correction, which would nearly cancel in a barrier. There is no zero-point, thermal, spin–orbit or added dispersion term.", "known_errors": "Against measured barriers of interstitials, r²SCAN missed 13 in covalent semiconductors, mostly silicon, by 0.11 eV on average (at worst 0.75 too low); 5 of H, Li and He in TiO₂, SnO₂ and In₂O₃ by 0.42 eV on average (at worst 1.15 too low); and 10 loosely measured ones, most in nitrides, by 0.43 eV on average (at worst 1.15 too low). HSE06 did about as well. None was of a halogen or in HfO₂, ZrO₂ or Al₂O₃, and a measured barrier can include trapping or be along a harder direction. The search can miss a lower form or path. A second one, with other random starts and twice the effort, moved 3 of 97 barriers by over 0.1 eV. VASP, on the same structures, came within 0.02 eV of 18 r²SCAN barriers of closed-shell defects in hosts with a gap, on average, and 0.11 at worst.", "doubts": ["Some of these results are doubtful; see the notes after them."], "migration_barrier_eV": {"r2SCAN": 2.95, "HSE06": 3.09}, "r2SCAN_barrier_is_for_travel": "along [0 0 1]", "directions": {"about": "These are r²SCAN's as relaxed, and those by extent count from form A. Directions and planes are in the conventional cell, and stand for their equivalents, which together may span more dimensions than one path does. All but the lowest had a lighter search, and so are upper bounds.", "r2SCAN_barriers_by_extent_of_travel_eV": {"along [0 0 1]": 2.95}}, "path": {"about": "Structures and energies here are r²SCAN's as relaxed, before the final single points, and energies count from form A. A letter stands for all of a form's copies by symmetry, and a hop may be taken either way. Up to five of the lowest forms are listed, with those on the path. Other atoms than those named may lie well off their sites.", "forms": {"A": {"r2SCAN_energy_eV": 0.0, "is": "V between the sites. Nearest to the guest are 6 O at 1.95 to 2.12 Å."}, "B": {"r2SCAN_energy_eV": 1.22, "is": "V between the sites. Nearest to the guest are 6 O at 1.94 to 2.21 Å."}, "C": {"r2SCAN_energy_eV": 1.27, "is": "V between the sites. Nearest to the guest are 6 O at 1.94 to 2.20 Å."}, "D": {"r2SCAN_energy_eV": 1.62, "is": "V between the sites. Nearest to the guest are 6 O at 1.91 to 2.17 Å."}, "E": {"r2SCAN_energy_eV": 1.96, "is": "V 0.8 Å from a site of Hf, with a displaced Hf atom 2.6 Å from it. Nearest to the guest are 5 O at 1.93 to 2.13 Å."}}, "hops": [{"hop": 1, "between": ["A", "A"], "largest_moves": "V by 2.9 Å", "r2SCAN_energies_along_it_eV": [0.0, 0.6, 1.73, 2.54, 2.95, 2.8, 2.71, 2.02, 0.44, 0.0], "is_the_highest": true, "its_moments_or_occupations_change_on_the_way": true}], "a_sequence_of_hops_that_repeats": [1], "at_the_highest_saddle": "Nearest to the guest are 4 O at 1.90 to 2.01 Å.", "in_HSE06": "Its value is from another path than this one, which comes close in r²SCAN."}, "other_spins_with_energies_over_this_lowest_form": [{"unpaired_electrons": 1, "lowest_form_eV": {"r2SCAN_in_the_smaller_cell": 0.53}, "top_of_its_path_eV": {"r2SCAN_in_the_smaller_cell": 2.88}}], "r2SCAN_as_relaxed_by_sites_in_the_supercell_eV": {"96": 2.63, "288": 2.95, "96, for the larger cell's form and saddle": 2.86}, "structures": {"about": "The cells are the host's r²SCAN ones. The atoms are those within 4.5 Å of the guest, in Å from it, as r²SCAN relaxed them. The saddle needn't lie beside the lowest form.", "space_group": "Pca2_1 (29)", "conventional_cell_ang": [[5.246, 0.0, 0.0], [0.0, 5.03, 0.0], [0.0, 0.0, 5.059]], "supercell_ang": [[10.493, 0.0, 10.118], [10.493, 0.0, -10.118], [0.0, 15.091, -10.118]], "lowest_form": ["V 0.00 0.00 0.00", "O 1.36 0.91 -1.06", "O -1.11 -1.33 0.96", "O -0.51 -1.26 -1.50", "O -0.08 1.40 1.50", "O -1.29 1.35 -0.87", "O 1.44 -1.28 0.90", "Hf -2.54 -0.25 -0.17", "Hf 0.47 2.65 -0.26", "Hf 0.82 -0.13 2.58", "Hf 0.39 -2.76 -0.19", "Hf 0.82 -0.27 -2.85", "O 2.07 -1.55 -1.50", "Hf 3.08 -0.23 -0.20", "O 2.54 0.79 1.65", "O -2.82 0.78 1.61", "O -0.12 1.43 -3.47", "O -0.61 -1.26 3.55", "Hf -1.88 2.46 2.30", "O -0.15 -3.60 1.61", "O -1.34 -3.61 -0.96", "O -3.30 -1.65 -1.49", "Hf -1.94 -2.62 2.34", "O -0.81 3.81 1.03", "O 1.82 3.45 1.05", "O -3.64 -1.58 1.08", "Hf -1.86 2.42 -2.76", "O -0.65 3.83 -1.51", "Hf -1.85 -2.60 -2.76", "O -4.06 0.80 -1.00", "O -0.80 -1.23 -4.02", "O 3.92 1.46 -0.94", "O 2.02 3.48 -1.50", "O 2.06 -1.57 3.54", "O 2.53 0.76 -3.52", "O -1.25 1.39 4.03", "O -2.74 0.73 -3.45"], "highest_saddle": ["V 0.00 0.00 0.00", "O 0.97 1.37 0.89", "O -0.30 -1.87 -0.31", "O -1.72 0.40 0.76", "O -0.48 1.03 -1.66", "Hf -1.61 -0.80 -1.64", "Hf 2.02 -0.48 1.54", "O 0.28 -1.44 2.28", "O 2.03 0.36 -1.80", "Hf -1.00 2.27 1.35", "Hf 1.35 2.22 -1.27", "O 0.16 -1.58 -2.66", "O 2.62 -1.91 0.05", "O -2.74 -1.81 -0.15", "Hf -1.05 -2.99 1.25", "O -0.48 1.20 3.17", "Hf 1.26 -2.95 -1.29", "O 0.09 3.52 -0.02", "O 3.50 0.47 0.56", "O -3.19 0.39 -2.06", "Hf -3.67 -0.58 1.25", "O -2.40 -1.93 2.45", "Hf -1.36 -0.53 3.72", "O -2.56 3.08 0.01", "O 2.25 0.44 3.32", "O 0.75 -3.93 0.52", "Hf 3.90 -0.59 -1.28", "O 2.73 3.13 -0.02", "Hf 1.60 -0.60 -3.83", "O 2.82 -1.94 -2.54", "O 0.21 3.41 -2.56", "O -2.55 -2.17 -2.73", "O 0.21 3.58 2.54", "O 3.00 -1.91 2.62", "O -3.13 0.42 3.09", "Hf -1.02 2.12 -3.82"]}, "notes_on_the_results": {"doubts": ["r²SCAN's barrier changed by +0.32 eV from the smaller supercell to the larger, so it may not be converged in the cell's size."]}, "warnings_in_any_run_including_those_set_aside": {"cutoff_below_recommended": "The cutoff of 420 eV is below the recommended 500 eV.", "changed_orbitals": "An atom's p, d or f electrons moved to other orbitals or atoms between two SCF runs.", "changed_spin": "The magnetic moment of an atom or the cell changed by 0.4 Bohr magnetons between two SCF runs.", "neb_electronic_states": "The barrier may be based on energies from two different electronic states.", "neb_end_point": "The last end point is at least 1.218 eV higher than another geometry on the same side of the energy maximum, so the barrier from this end point is underestimated.", "lost_moment": "An atom or the cell lost its initial magnetic moment.", "barrier_in_doubt": "The path is highest at an end point, so it has no barrier, to the accuracy of force_tolerance."}, "run_times": ["a first look at one charge, with several r²SCAN relaxations side by side, in our DFT code (97 atoms): 1,593 s on 16 vCPUs (AMD EPYC).", "a stretch of the search, which is many r²SCAN relaxations and elastic bands, in our DFT code, 17 runs (97 atoms): 1,336 to 7,646 s each on 16 vCPUs (AMD EPYC, Intel Xeon).", "r²SCAN single point, in our DFT code, 6 runs (97 atoms): 24 to 96 s each on 16 vCPUs (AMD EPYC, Intel Xeon).", "a stretch of the search, which is many r²SCAN relaxations and elastic bands, in our DFT code, 5 runs (289 atoms): 1,686 to 6,588 s each on 32 vCPUs (AMD EPYC, Intel Xeon).", "r²SCAN single point, at the higher cutoff and on the finer mesh, in our DFT code, 4 runs (289 atoms): 383 to 505 s each on 16 vCPUs (AMD EPYC).", "relaxations in r²SCAN and then in HSE06, in our DFT code (97 atoms): 335 s on 16 vCPUs (AMD EPYC).", "elastic bands in r²SCAN and then in HSE06, with their ends' relaxations, in our DFT code, 3 runs (97 atoms): 2,187 to 3,827 s each on 16 vCPUs (AMD EPYC).", "HSE06 single point, in our DFT code (97 atoms): 239 s on 16 vCPUs (AMD EPYC)."]}